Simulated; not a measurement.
{"formula": "HfP", "space_group": "R3m", "property": "orbital make-up of the electronic states", "method": {"name": "r²SCAN, with Löwdin's projections of the states", "program": "our DFT code", "known_error": "In our tests on 61 crystals, our DFT code and VASP agreed within 0.05 eV on a centre and 1 point on a share nine times in ten, but another choice of orbitals often changes a share by 10 to 60% of itself, and typically moves a centre by 0.1 eV, or by 0.3 for an early metal's d and 0.7 for a metal's p."}, "notes": ["Our DFT code projects the states on free atoms' orbitals, made orthogonal by Löwdin's method, and our own script averages over energy, so counts and shares are approximate.", "A shell's centre is the mean energy of the middle 80% of its filled states, over all its element's atoms, and its marks are the means around their 10% and 90% points. Its count includes its share of the bonds, so a formally empty shell has one too.", "Energies are from the Fermi level, and states are counted down to −17 eV. A shell may have gaps between its marks, so its centre is a mean and needn't be a level. Weight in a distant band can pull a mark far out, and the centre too.", "Densities of states are of both spins, and are converged to about 5%, except beside narrow peaks and in dips. Those at the Fermi level are averaged over about 0.1 eV, so beside a steep edge they take in its tail.", "The rest of the states lies in shells that aren't named, such as most elements' outer s, or in no orbital, as between the atoms. Most metals' empty p shells aren't projected on, so their neighbours' counts and shares take in part of that weight.", "These states are calculated without spin–orbit coupling, which would split Hf 5d."], "caution": "The crystal's structure or ground state is in some doubt; see the notes after the results.", "structure": {"cell": {"a": 3.628, "c": 18.942}, "sites": [["Hf", "3a", 0, 0, 0], ["Hf", "3a", 0, 0, 0.1773], ["P", "3a", 0, 0, 0.4209], ["P", "3a", 0, 0, 0.5896]], "relaxed_in": "r²SCAN", "starting_structure": "a calculated one from the Alexandria database"}, "values": {"filled_shells": {"Hf 5d": {"electrons_per_atom": 3.1, "centre_eV": null, "lower_mark_eV": null, "upper_mark_eV": -0.8}, "P 3p": {"electrons_per_atom": 3.8, "centre_eV": -4.21, "lower_mark_eV": -6.3, "upper_mark_eV": -2.3}}, "states_at_the_fermi_level_per_eV_per_atom": 0.16, "mean_states_per_eV_per_atom_in_ranges_from_the_fermi_level": {"−1.5 to 0 eV": 0.3, "−0.3 to 0 eV": 0.12, "0 to 0.3 eV": 0.24, "0 to 1.5 eV": 0.51}, "shares_at_the_fermi_level_percent": {"Hf 5d": 86, "P 3p": 6, "the rest": 8}, "states_at_the_fermi_level_per_eV_per_atom_of_its_element": {"Hf 5d": 0.28, "P 3p": 0.02}}, "ground_state": {"method": "r²SCAN", "program": "our DFT code", "energy_above_hull_meV_per_atom": 54, "magnetic_order": "none"}, "notes_on_the_results": {"notes": ["Part of Hf 5d lies far down, among the s bands, which pull its lower mark down to −9.4 eV, and can pull its centre too, which comes out at −3.71 eV, so neither is given as a value.", "Within 1.5 eV of the Fermi level the density of states, per eV and atom and averaged over about 0.1 eV, is highest (0.76) at +1.10 eV. Within 1.5 eV of the Fermi level it is lowest (0.12) at −0.15 eV.", "The remaining notes are on the crystal's structure and ground state.", "The crystal lies 54 meV per atom above another structure of this formula, one from the Materials Project in space group P6_3/mmc."]}, "run_times": {"this_property": ["Our DFT code, r²SCAN single point with density of states (4 atoms, 11×11×11 k-mesh, 21×21×21 k-mesh for the density of states): 20 s on 16 vCPUs (AMD EPYC)."]}}